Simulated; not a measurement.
{"step": "CH2NH* → CH2* + NH*", "face": "MnP-type RhSi(011)", "about": "Part of a network of reactions for the thermal atomic layer deposition of RhSi on itself. The slab was cut from the crystal at rev-vdW-DF2's lattice (a = 5.570, b = 3.107, c = 6.393 Å), and is 7.0 Å thick, with its lowest 50% of atoms held and Si outermost. In rev-vdW-DF2 it had the lowest surface energy of 38 endings of 9 low-index faces that aren't polar, each in its smallest cell, at chemical potentials midway between those of the film's equilibria with its two neighbouring solids. In rev-vdW-DF2's tests of this slab with Cl, CO and an adatom, a finer k-mesh than the energies' moved an energy of adsorption by up to 0.02 eV (1.2%), and more held layers by 0.05 eV (3.8%), where the percentages are of those energies' mean size. The film is taken to be this form of the crystal, though it may grow in another, or be amorphous.", "method": "Plane-wave PAW DFT in our DFT code. rev-vdW-DF2 made the structures and vibrations, from starts that learned potentials proposed, and r²SCAN+rVV10, optB88-vdW and RPBE are single points on those structures. optB88-vdW is close kin to rev-vdW-DF2, so their agreement shows little, and RPBE has no dispersion, so it binds large fragments too weakly. A star marks what is adsorbed. Each fragment is alone in its cell on a clean face, where a film that grows is crowded and rough. Energies are electronic, with no zero-point energy unless they say so. The slab is Rh48Si48, with its lowest 48 atoms held, in a cell of 1.58 nm² by 22.5 Å, with a dipole correction. Its k-mesh is 2×2 shifted for structures and 2×2 shifted for energies, which are extrapolated from a Gaussian smearing of 0.2 eV. Each energy had a search for lower electronic states. rev-vdW-DF2's also tested for a magnet, and the other methods have spin only where it found one. Wavenumbers are with the slab held still, so by the reduced mass the stretch of a bond to one of its atoms is too low, by up to about half where that atom is much the lighter. Reactants and products are each at their lowest found, and apart, from runs that aren't among those timed here. Free molecules and solids were relaxed in rev-vdW-DF2 too, in cells and meshes of their own, and each method has one cutoff for them and the slab. Atoms count as bonded within 1.22 times the sum of their covalent radii plus 0.1 Å, and hollows of different stacking aren't told apart.", "search": "The learned potential PET-MAD began 18 scans and 40 guesses with the bonds half made, and refined the lowest, which it also tried at 24 other places. Another learned potential climbed from 32 copies of the lowest tops. DFT tried 4 of the lowest paths, and a lower one may exist. Moves between sites and conformers are taken to be faster than the step. One calculator jumped between all these structures, which is the likely cause of any warning on its trajectory's energy.", "known_errors": ["Against 15 barriers of small molecules on Ru, Rh, Ir and NiAl, derived from measurements (three are those of functionals that match molecular beams, one of them RPBE), the mean absolute error was 0.41 eV (46% of the mean size) in rev-vdW-DF2, 0.50 (55%) in r²SCAN+rVV10, 0.35 (39%) in optB88-vdW and 0.16 (18%) in RPBE. On average rev-vdW-DF2 put the 7 from the gas 0.56 eV (77%) too low, the 5 splittings on the surface 0.29 eV (31%) too low and the 3 recombinations 0.28 eV (22%) too high. In rev-vdW-DF2, 29 differences between them of over 0.2 eV (0.87 on average) were 58% off, and 86% had the right sign. So rev-vdW-DF2 missed our pass mark (0.2 eV and 25%, with differences under 50% off and 85% right in sign). RPBE met it. Trends between faces are barely tested. No measured case had a halogen, a precursor or a large ligand, or was on Mo or a silicide.", "A random 162 steps were searched again on PET-MAD alone, about three times as hard and from another seed. In rev-vdW-DF2 its top was over 0.1 eV lower (about 14% of a typical barrier) in 24, and that much higher in 11. Only 10 of the lower ones were converged saddles that lead to the products, and those were at most 0.5 eV lower.", "As a test of the program alone, VASP made r²SCAN+rVV10 single points on the same structures for 1099 steps of smaller fragments without spin. Its barriers differed from our DFT code's by a mean 0.004 eV (0.6% of their mean size), and by at most 0.03."], "outcome": "The top is a saddle that was converged on DFT's forces, with a negative curvature along its mode. DFT relaxations from its two sides gave the structures before and after it. Those could stop at 0.05 eV/Å, so either may be a shelf and no true minimum.", "top_above_the_reactants_eV": {"rev-vdW-DF2": 1.57, "r²SCAN+rVV10": 1.63, "optB88-vdW": 1.5, "RPBE": 1.57, "range": "0.13 eV, 8% of their mean size (0.13 eV without RPBE)"}, "top_above_the_free_molecule_eV": {"rev-vdW-DF2": 0.07, "r²SCAN+rVV10": -0.06, "optB88-vdW": 0.03, "RPBE": 0.77, "range": "0.83 eV, 357% of their mean size (0.13 eV without RPBE)", "signs": "differ"}, "reaction_energy_eV": {"rev-vdW-DF2": 0.65, "r²SCAN+rVV10": 0.64, "optB88-vdW": 0.62, "RPBE": 0.7, "range": "0.08 eV, 12% of their mean size (0.03 eV without RPBE)", "signs": "agree"}, "rates": {"about": "By transition-state theory, at kT/h over the highest in free energy of the top and the two sides, with no tunnelling, diffusion or count of equivalent paths. Where two fragments meet, a constant is per site, and is to be multiplied by both coverages. The adsorbate's atoms vibrate harmonically on a rigid slab, with imaginary modes and those under 50 cm⁻¹ raised to that, which understates the entropy of what is loosely bound.", "°C": [200, 300, 400], "forward": {"rev-vdW-DF2_zero_point_change_to_the_top_eV": -0.14, "rev-vdW-DF2_prefactor_over_the_top_at_300_°C_per_s": "2.7e+13", "log10_rate_constant_per_s": {"rev-vdW-DF2": [-1.9, 0.9, 2.8], "r²SCAN+rVV10": [-2.6, 0.3, 2.4], "optB88-vdW": [-1.2, 1.5, 3.3], "RPBE": [-1.9, 0.9, 2.8], "range": [1.4, 1.2, 0.9], "range_without_RPBE": [1.4, 1.2, 0.9]}}, "backward": {"rev-vdW-DF2_zero_point_change_to_the_top_eV": -0.05, "rev-vdW-DF2_prefactor_over_the_top_at_300_°C_per_s": "1.4e+13", "log10_rate_constant_per_s": {"rev-vdW-DF2": [3.8, 5.5, 6.7], "r²SCAN+rVV10": [3.1, 4.9, 6.2], "optB88-vdW": [4.2, 5.9, 7.0], "RPBE": [4.4, 5.9, 7.1], "range": [1.3, 1.0, 0.9], "range_without_RPBE": [1.1, 1.0, 0.8]}}, "from_the_gas": {"about": "Of an ideal gas that is trapped at every collision, and then either leaves or takes this step, on 15 sites a nm².", "collisions_per_site_and_s_at_10_Pa": [15000.0, 14000.0, 13000.0], "log10_chance_per_collision": {"rev-vdW-DF2": [-4.7, -4.5, -4.4], "r²SCAN+rVV10": [-3.3, -3.4, -3.4], "optB88-vdW": [-4.2, -4.1, -4.0], "RPBE": [-12.1, -10.7, -9.6], "range": [8.8, 7.3, 6.2], "range_without_RPBE": [1.4, 1.1, 1.0]}}}, "in_rev-vdW-DF2": {"apart": {"CH2NH*": "C to 1 Si; N to 1 Rh and 1 Si", "CH2*": "C to 1 Rh and 1 Si", "NH*": "N to 1 Rh and 1 Si"}, "along_the_path": {"before": {"eV_against_the_top_on_the_structures_mesh": -1.58, "parting_C1–N4_Å": 1.51, "bonded": "C to 1 Si; N to 1 Rh and 1 Si"}, "top": {"eV_against_the_top_on_the_structures_mesh": 0.0, "parting_C1–N4_Å": 2.45, "bonded": "C to 1 Si; N to 1 Rh and 1 Si"}, "after": {"eV_against_the_top_on_the_structures_mesh": -1.05, "parting_C1–N4_Å": 2.98, "bonded": "C to 1 Rh and 1 Si; N to 1 Rh and 1 Si"}}, "at_the_top": {"bonds_to_the_slab_Å": {"C1–Si(s)": [1.82], "N4–Si(s)": [1.72], "N4–Rh(s)": [2.26]}, "own_bonds_Å": {"C1–H2": 1.09, "C1–H3": 1.1, "N4–H5": 1.03}, "bader_charge_e": -1.6, "bader_charges_e": {"C1": -0.73, "H2": 0.07, "H3": 0.07, "N4": -1.37, "H5": 0.36}, "work_function_eV": {"clean": 4.84, "with_it": 4.65}, "d_band_centre_of_the_bonded_atoms_when_clean_eV": -2.05, "largest_move_of_a_slab_atom_Å": 0.21, "wavenumbers_cm-1": "344i 120 186 271 465 614 648 656 677 748 797 1336 3021 3117 3340", "structure_Å": "C1 0.00 0.00 1.87; H2 -0.62 0.49 2.62; H3 0.66 -0.77 2.27; N4 -2.27 -0.68 1.24; H5 -3.08 -0.34 1.79; Si(s) 0.13 0.62 0.16; Rh(s) -2.10 0.24 -0.81; Si(s) -2.33 -2.04 0.19"}}, "notes": ["No barrier was sought between the gas and its adsorbed state."], "run_times": ["a search for a fragment's poses with the learned potential PET-MAD (101 atoms): 180 s on 16 vCPUs (AMD EPYC).", "a search for a step's saddles with the learned potential PET-MAD (101 atoms): 1,263 s on 16 vCPUs (AMD EPYC).", "rev-vdW-DF2 search for a saddle and its ends in our DFT code, with the learned potential PET-MAD choosing the steps, 2 runs (101 atoms): 1,187 to 1,735 s each on 16 vCPUs (AMD EPYC, Intel Xeon).", "rev-vdW-DF2 relaxation of a slab in our DFT code (96 atoms): 34 s on 16 vCPUs (AMD EPYC).", "rev-vdW-DF2 single point on a slab in our DFT code, with a search for lower electronic states, 3 runs (96 to 101 atoms): 20 to 528 s each on 16 vCPUs (AMD EPYC, Intel Xeon).", "r²SCAN+rVV10 single point on a slab in our DFT code, with a search for lower electronic states, 2 runs (96 to 101 atoms): 98 to 138 s each on 16 vCPUs (AMD EPYC).", "optB88-vdW single point on a slab in our DFT code, with a search for lower electronic states, 2 runs (96 to 101 atoms): 34 to 188 s each on 16 vCPUs (AMD EPYC, Intel Xeon).", "RPBE single point on a slab in our DFT code, with a search for lower electronic states, 2 runs (96 to 101 atoms): 19 to 67 s each on 16 vCPUs (AMD EPYC, Intel Xeon).", "searches for saddles and their ends with a learned potential, and not DFT (101 atoms): 6 s on one shared H100.", "rev-vdW-DF2 force constants of an adsorbate by finite differences in our DFT code (101 atoms): 1,670 s on 16 vCPUs (Intel Xeon)."]}